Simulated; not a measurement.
{"formula": "Ti2Rh3Ir3", "space_group": "Pm", "property": "optical response and colour of a metal", "method": {"name": "r²SCAN", "program": "dft", "known_error": "In our tests on 21 metals, its reflectance near 633 nm missed the measured one by 4 percentage points in the median, but by 19 to 28 in copper, TiN and AuAl₂, and in an earlier test by 38 in VN."}, "notes": ["The spectrum is that of independent particles, without local fields or spin–orbit coupling. The free electrons' damping isn't calculated, but taken as 0.1 eV. The transitions between bands are smeared by 0.1 eV, and their lifetimes, which would smooth peaks and dips, are left out.", "A reflectance is a flat surface's at normal incidence, and the colour is that of its mirror reflection in daylight. They and ε are means over polarisations. The film is free-standing and has that mean ε, and the sunlight is AM1.5G. The sphere is far smaller than the wavelength, and a value for a range is a mean over photon energy.", "The lowest plasmon is taken as the first energy at which ε₁ rises through zero with an ε₂ under 2, or under 5 if that zero is sharp. The strongest peak of energy loss can lie far higher. Over 8 eV ε₁ often grazes zero, so the plasmon can be many eV wide, and another zero could have counted. Its energy hasn't been tested against measurement."], "caution": "The crystal's structure or ground state is in some doubt; see the notes after the results.", "structure": {"cell": {"a": 5.458, "b": 4.369, "c": 5.473, "beta": 119.76}, "sites": [["Ti", "1a", 0, 0, 0], ["Ti", "1b", 0.3344, 0.5, 0.6724], ["Rh", "1a", 0.502, 0, 0.5041], ["Rh", "1a", 0.9986, 0, 0.5022], ["Rh", "1b", 0.8346, 0.5, 0.1709], ["Ir", "1a", 0.5025, 0, 0.0054], ["Ir", "1b", 0.3366, 0.5, 0.1704], ["Ir", "1b", 0.8335, 0.5, 0.6672]], "relaxed_in": "r²SCAN", "starting_structure": "a calculated one from the Open Quantum Materials Database"}, "values": {"unscreened_plasma_energy_of_free_electrons_eV": 4.74, "least_unscreened_plasma_energy_over_polarisations_eV": 4.6, "polarisation_of_plasmon_and_onset": "none, as they are those of the mean ε", "lowest_plasmon_eV": 10.8, "interband_onset_eV": null, "reflectance_percent": {"450 nm": 67, "550 nm": 62, "633 nm": 61, "650 nm": 61}, "permittivity_at_633_nm": {"ε1": 12, "ε2": 40}, "interband_ε2": {"0.5 eV": 71, "0.75 eV": 48, "1 eV": 34, "1.25 eV": 31, "1.5 eV": 35, "2 eV": 39, "3 eV": 36, "5 eV": 8.3}, "colour_CIELAB": {"L*": 83, "a*": 0, "b*": -4, "C*": 4}, "sunlight_absorbed_by_an_opaque_piece_percent": 37, "daylight_through_a_10_nm_film_percent": 9, "width_of_hyperbolic_range_eV": 0.0, "absorption_of_a_small_sphere_in_water_um2_per_um3": {"400 to 700 nm": 5.9, "700 to 1350 nm": 3.3}, "mean_interband_ε2_from_800_to_2500_nm": 40}, "ground_state": {"method": "r²SCAN", "program": "dft", "energy_above_hull_meV_per_atom": 37, "magnetic_order": "none"}, "notes_on_the_results": {"notes": ["The free electrons' plasma energy is 4.74 eV (4.8 at 52° from c, 4.8 along b and 4.6 at 22° from a). The mean ε₁ first rises through zero at 1.01 eV, but with an ε₂ of 36 that is too damped to count as a plasmon. The lowest zero that is sharp, or has little loss, is the plasmon at 10.80 eV.", "Up to 8 eV, the mean ε₂ of the transitions between bands has a local peak of 49 at 2.6 eV. It is already over 1 at 0.3 eV, the lowest energy that is looked at, so no onset is given. A clear window, in which it stays under 1 just above the plasmon, is looked for only where the plasmon lies under 5 eV.", "At 633 nm, depending on the polarisation, the reflectance runs from 59 to 62%, a contrast of 4 points by the unrounded values.", "The absorption of a small sphere of it in water has no strong, clear peak between 0.5 and 5 eV, but rises to 42 μm² per μm³ by 5 eV. The sphere's plasmon needs ε₁ near −3.5 and a small ε₂.", "From 0.86 eV to 1.16 eV, ε₁ is negative for one polarisation and positive for another, and that is the widest of several such stretches. But to count as hyperbolic it has to be larger in size than ε₂ in both, and no such range is 0.05 eV wide. Within that stretch it comes nearest at 1.02 eV, where ε is −8.8 + 38i along b and 7.7 + 35i at 22° from a.", "The remaining notes are on the crystal's structure and ground state.", "Another structure of this formula, one from Alexandria in space group Pmmm, lies 36 meV per atom below the crystal."]}, "run_times": {"this_property": ["r²SCAN single point with independent-particle optics (8 atoms, 560 k-points, 280-point k-mesh for the optics, 141 bands, k·p interpolation between the k-points): 5.0 min on 4 vCPUs (Intel Xeon)."]}}